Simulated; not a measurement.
{"formula": "Y8SnBi3Te4", "space_group": "R-3m", "property": "orbital make-up of the electronic states", "method": {"name": "r²SCAN+rVV10, with Löwdin's projections of the states", "program": "our DFT code", "known_error": "In our tests on 61 crystals, our DFT code and VASP agreed within 0.05 eV on a centre and 1 point on a share nine times in ten, but another choice of orbitals often changes a share by 10 to 60% of itself, and typically moves a centre by 0.1 eV, or by 0.3 for an early metal's d and 0.7 for a metal's p."}, "notes": ["Our DFT code projects the states on free atoms' orbitals, made orthogonal by Löwdin's method, and our own script averages over energy, so counts and shares are approximate.", "A shell's centre is the mean energy of the middle 80% of its filled states, over all its element's atoms, and its marks are the means around their 10% and 90% points. Its count includes its share of the bonds, so a formally empty shell has one too.", "Energies are from the Fermi level, and states are counted down to −17 eV. A shell may have gaps between its marks, so its centre is a mean and needn't be a level. Weight in a distant band can pull a mark far out, and the centre too.", "Densities of states are of both spins, and are converged to about 5%, except beside narrow peaks and in dips. Those at the Fermi level are averaged over about 0.1 eV, so beside a steep edge they take in its tail.", "The rest of the states lies in shells that aren't named, such as most elements' outer s, or in no orbital, as between the atoms. Most metals' empty p shells aren't projected on, so their neighbours' counts and shares take in part of that weight.", "The d shell of Y is wide enough to take in part of the neighbours' states, so its weight in the filled states and at the Fermi level can be too high.", "These states are calculated without spin–orbit coupling, which would split Bi 6p, Sn 5p and Te 5p."], "structure": {"cell": {"a": 8.801, "c": 21.472}, "sites": [["Y", "6c", 0, 0, 0.2514], ["Y", "18h", 0.1633, 0.8367, 0.0805], ["Sn", "3a", 0, 0, 0], ["Bi", "9e", 0.5, 0, 0], ["Te", "3b", 0, 0, 0.5], ["Te", "9d", 0.5, 0, 0.5]], "relaxed_in": "r²SCAN+rVV10", "starting_structure": "a calculated one from the Alexandria database"}, "values": {"filled_shells": {"Y 4d": {"electrons_per_atom": 2.1, "centre_eV": null, "lower_mark_eV": null, "upper_mark_eV": -0.6}, "Sn 5s": {"electrons_per_atom": 1.4, "centre_eV": -7.73, "lower_mark_eV": -7.8, "upper_mark_eV": -6.3}, "Sn 5p": {"electrons_per_atom": 3.3, "centre_eV": -2.02, "lower_mark_eV": -3.9, "upper_mark_eV": -1.3}, "Bi 6s": {"electrons_per_atom": 1.6, "centre_eV": -11.5, "lower_mark_eV": -11.7, "upper_mark_eV": -11.1}, "Bi 6p": {"electrons_per_atom": 3.9, "centre_eV": -2.91, "lower_mark_eV": -4.5, "upper_mark_eV": -1.9}, "Te 5s": {"electrons_per_atom": 1.6, "centre_eV": -12.73, "lower_mark_eV": -13.0, "upper_mark_eV": -12.3}, "Te 5p": {"electrons_per_atom": 4.6, "centre_eV": -4.43, "lower_mark_eV": -5.4, "upper_mark_eV": -3.1}}, "states_at_the_fermi_level_per_eV_per_atom": 0.36, "mean_states_per_eV_per_atom_in_ranges_from_the_fermi_level": {"−1.5 to 0 eV": 0.2, "−0.3 to 0 eV": 0.29, "0 to 0.3 eV": 0.4, "0 to 1.5 eV": 0.69}, "shares_at_the_fermi_level_percent": {"Y 4d": 82, "Bi 6p": 5, "Te 5p": 5, "Sn 5p": 2, "the rest": 6}, "states_at_the_fermi_level_per_eV_per_atom_of_its_element": {"Y 4d": 0.59, "Sn 5s": 0.003, "Sn 5p": 0.1, "Bi 6s": 0.004, "Bi 6p": 0.094, "Te 5s": 0.005, "Te 5p": 0.069}}, "ground_state": {"method": "r²SCAN+rVV10", "program": "our DFT code", "energy_above_hull_meV_per_atom": 7, "magnetic_order": "none"}, "notes_on_the_results": {"notes": ["Part of Y 4d lies far down, among the s bands, which pull its lower mark down to −8.5 eV, and can pull its centre too, which comes out at −3.10 eV, so neither is given as a value.", "Within 1.5 eV of the Fermi level the density of states, per eV and atom and averaged over about 0.1 eV, is highest (1.26) at the upper end of that range. Within 1.5 eV of the Fermi level it is lowest (0.078) at −0.95 eV."]}, "run_times": {"this_property": ["Our DFT code, r²SCAN+rVV10 single point with density of states (16 atoms, 5×5×5 k-mesh, 9×9×9 k-mesh for the density of states): 52 s on 16 vCPUs (AMD EPYC)."]}}